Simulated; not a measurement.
{"series": "Responses to fields and strains: HfO2 with 2 X on cation sites and 2 H on anion sites, in a cell of 32 formula units, stress-free", "what_changes": "the element X", "about": "These values are gathered from the members' own records, and the series may have further members that aren't given here. A pair of members is compared in the methods that have both. The methods disagree on it if two put it in opposite orders, each by more than any stated margin, and it's otherwise too close to tell if one is within that margin. Signs are counted likewise. A percentage is null where the mean size is within the margin. Agreement between methods doesn't show that they're right.", "quantities": [{"quantity": "the polar phase's mean static permittivity", "methods_and_checks": ["DFT, for one domain at 0 K, from structures that the learned potential PET-MAD proposed. Each functional has its own relaxations. Against measurements, the static permittivity of stress-free cells in r²SCAN+rVV10 had errors of −31 to +145% (8 values) in HfO2 and its alloys and −11 to +27% (6 values) in ZrO2 and its alloys."], "members": [{"member": "Al", "r²SCAN+rVV10": 21.1, "r²SCAN": 21.7, "PBEsol": 22.5, "LDA": 21.4, "HSE06": 21.0}, {"member": "Sc", "r²SCAN+rVV10": 20.6, "r²SCAN": 21.2, "PBEsol": 21.9, "LDA": 20.7, "HSE06": 20.4}, {"member": "Y", "r²SCAN+rVV10": 20.8, "r²SCAN": 21.4, "PBEsol": 22.1, "LDA": 20.9, "HSE06": 20.6}, {"member": "La", "r²SCAN+rVV10": 21.3, "r²SCAN": 22.0, "PBEsol": 22.6, "LDA": 21.4, "HSE06": 21.2}], "agreement": {"margin": 0.2, "all methods": {"on_each_member's_sign": {"agree": 4, "disagree": 0}, "on_each_pair's_order": {"agree": 4, "disagree": 0, "too_close_to_tell": 2}}, "r²SCAN against r²SCAN+rVV10": {"on_each_member's_sign": {"agree": 4, "disagree": 0}, "on_each_pair's_order": {"agree": 4, "disagree": 0, "too_close_to_tell": 2}, "mean_difference": 0.625, "mean_absolute_difference_as_percent_of_the_mean_size": 3.0, "mean_absolute_difference_in_changes_between_members_as_percent_of_their_mean_size": 12.5}, "PBEsol against r²SCAN+rVV10": {"on_each_member's_sign": {"agree": 4, "disagree": 0}, "on_each_pair's_order": {"agree": 4, "disagree": 0, "too_close_to_tell": 2}, "mean_difference": 1.32, "mean_absolute_difference_as_percent_of_the_mean_size": 6.3, "mean_absolute_difference_in_changes_between_members_as_percent_of_their_mean_size": 12.5}, "LDA against r²SCAN+rVV10": {"on_each_member's_sign": {"agree": 4, "disagree": 0}, "on_each_pair's_order": {"agree": 4, "disagree": 0, "too_close_to_tell": 2}, "mean_difference": 0.15, "mean_absolute_difference_as_percent_of_the_mean_size": 0.7, "mean_absolute_difference_in_changes_between_members_as_percent_of_their_mean_size": 25.0}, "HSE06 against r²SCAN+rVV10": {"on_each_member's_sign": {"agree": 4, "disagree": 0}, "on_each_pair's_order": {"agree": 4, "disagree": 0, "too_close_to_tell": 2}, "mean_difference": -0.15, "mean_absolute_difference_as_percent_of_the_mean_size": 0.7, "mean_absolute_difference_in_changes_between_members_as_percent_of_their_mean_size": 16.7}}}, {"quantity": "the polar phase's e33, in C/m²", "methods_and_checks": ["DFT, for one domain at 0 K, from structures that the learned potential PET-MAD proposed. Each functional has its own relaxations. Signs are for an axis along the polarisation, as counted from the fluorite structure. This quantity wasn't checked against measurements in HfO2 or ZrO2."], "members": [{"member": "Al", "r²SCAN+rVV10": -1.69, "r²SCAN": -1.56, "PBEsol": -1.65, "LDA": -1.8, "HSE06": -1.58}, {"member": "Sc", "r²SCAN+rVV10": -1.25, "r²SCAN": -1.14, "PBEsol": -1.21, "LDA": -1.34, "HSE06": -1.16}, {"member": "Y", "r²SCAN+rVV10": -1.35, "r²SCAN": -1.22, "PBEsol": -1.28, "LDA": -1.42, "HSE06": -1.21}, {"member": "La", "r²SCAN+rVV10": -1.46, "r²SCAN": -1.34, "PBEsol": -1.38, "LDA": -1.52, "HSE06": -1.34}], "agreement": {"margin": 0.015, "all methods": {"on_each_member's_sign": {"agree": 4, "disagree": 0}, "on_each_pair's_order": {"agree": 6, "disagree": 0}}, "r²SCAN against r²SCAN+rVV10": {"on_each_member's_sign": {"agree": 4, "disagree": 0}, "on_each_pair's_order": {"agree": 6, "disagree": 0}, "mean_difference": 0.122, "mean_absolute_difference_as_percent_of_the_mean_size": 8.5, "mean_absolute_difference_in_changes_between_members_as_percent_of_their_mean_size": 4.9}, "PBEsol against r²SCAN+rVV10": {"on_each_member's_sign": {"agree": 4, "disagree": 0}, "on_each_pair's_order": {"agree": 6, "disagree": 0}, "mean_difference": 0.0575, "mean_absolute_difference_as_percent_of_the_mean_size": 4.0, "mean_absolute_difference_in_changes_between_members_as_percent_of_their_mean_size": 10.5}, "LDA against r²SCAN+rVV10": {"on_each_member's_sign": {"agree": 4, "disagree": 0}, "on_each_pair's_order": {"agree": 6, "disagree": 0}, "mean_difference": -0.0825, "mean_absolute_difference_as_percent_of_the_mean_size": 5.7, "mean_absolute_difference_in_changes_between_members_as_percent_of_their_mean_size": 11.9}, "HSE06 against r²SCAN+rVV10": {"on_each_member's_sign": {"agree": 4, "disagree": 0}, "on_each_pair's_order": {"agree": 6, "disagree": 0}, "mean_difference": 0.115, "mean_absolute_difference_as_percent_of_the_mean_size": 8.0, "mean_absolute_difference_in_changes_between_members_as_percent_of_their_mean_size": 11.2}}}, {"quantity": "the polar phase's d33 with its plane clamped, in pm/V", "methods_and_checks": ["DFT, for one domain at 0 K, from structures that the learned potential PET-MAD proposed. Each functional has its own relaxations. Signs are for an axis along the polarisation, as counted from the fluorite structure. This quantity wasn't checked against measurements in HfO2 or ZrO2."], "members": [{"member": "Al", "r²SCAN+rVV10": -4.39, "r²SCAN": -4.04, "PBEsol": -4.52, "LDA": -4.79, "HSE06": -4.04}, {"member": "Sc", "r²SCAN+rVV10": -3.11, "r²SCAN": -2.81, "PBEsol": -3.15, "LDA": -3.37, "HSE06": -2.83}, {"member": "Y", "r²SCAN+rVV10": -3.43, "r²SCAN": -3.09, "PBEsol": -3.41, "LDA": -3.64, "HSE06": -3.03}, {"member": "La", "r²SCAN+rVV10": -3.92, "r²SCAN": -3.58, "PBEsol": -3.86, "LDA": -4.11, "HSE06": -3.53}], "agreement": {"margin": 0.05, "all methods": {"on_each_member's_sign": {"agree": 4, "disagree": 0}, "on_each_pair's_order": {"agree": 6, "disagree": 0}}, "r²SCAN against r²SCAN+rVV10": {"on_each_member's_sign": {"agree": 4, "disagree": 0}, "on_each_pair's_order": {"agree": 6, "disagree": 0}, "mean_difference": 0.332, "mean_absolute_difference_as_percent_of_the_mean_size": 9.0, "mean_absolute_difference_in_changes_between_members_as_percent_of_their_mean_size": 3.5}, "PBEsol against r²SCAN+rVV10": {"on_each_member's_sign": {"agree": 4, "disagree": 0}, "on_each_pair's_order": {"agree": 6, "disagree": 0}, "mean_difference": -0.0225, "mean_absolute_difference_as_percent_of_the_mean_size": 1.7, "mean_absolute_difference_in_changes_between_members_as_percent_of_their_mean_size": 14.5}, "LDA against r²SCAN+rVV10": {"on_each_member's_sign": {"agree": 4, "disagree": 0}, "on_each_pair's_order": {"agree": 6, "disagree": 0}, "mean_difference": -0.265, "mean_absolute_difference_as_percent_of_the_mean_size": 7.1, "mean_absolute_difference_in_changes_between_members_as_percent_of_their_mean_size": 15.7}, "HSE06 against r²SCAN+rVV10": {"on_each_member's_sign": {"agree": 4, "disagree": 0}, "on_each_pair's_order": {"agree": 6, "disagree": 0}, "mean_difference": 0.355, "mean_absolute_difference_as_percent_of_the_mean_size": 9.6, "mean_absolute_difference_in_changes_between_members_as_percent_of_their_mean_size": 9.2}}}, {"quantity": "the tetragonal phase's mean static permittivity", "methods_and_checks": ["DFT, for one domain at 0 K, from structures that the learned potential PET-MAD proposed. Each functional has its own relaxations. Against measurements, the static permittivity of stress-free cells in r²SCAN+rVV10 had errors of −31 to +145% (8 values) in HfO2 and its alloys and −11 to +27% (6 values) in ZrO2 and its alloys."], "members": [{"member": "Al", "note": "In every method the tetragonal cell has distorted with the cell's own period, and only 47 to 77% of the Hf and Zr that could have eight bonds keep them. That can halve its permittivity. In r²SCAN+rVV10 the tetragonal cell would deform if it were wholly free, so its permittivity is only that of a held cell. The other methods weren't tested for that.", "PBEsol": 59.1, "LDA": 33.6, "HSE06": 31.1}, {"member": "Sc", "note": "Its own record lists a doubt. In r²SCAN+rVV10 the tetragonal cell would deform if it were wholly free, so its permittivity is only that of a held cell. The other methods weren't tested for that.", "PBEsol": 64.4, "LDA": 51.9, "HSE06": 53.6}, {"member": "Y", "note": "Its own record lists a doubt. The tetragonal phase's ions don't respond linearly to fields of ±1 MV/cm in r²SCAN+rVV10, so its linear values may hold only for much smaller ones.", "r²SCAN+rVV10": 69.7, "PBEsol": 69.9, "LDA": 46.1}, {"member": "La", "note": "In every method the tetragonal cell has distorted with the cell's own period, and only 40 to 70% of the Hf and Zr that could have eight bonds keep them. That can halve its permittivity.", "r²SCAN+rVV10": 41.2, "r²SCAN": 50.8, "PBEsol": 38.2, "LDA": 37.8, "HSE06": 34.4}]}, {"quantity": "the monoclinic phase's mean static permittivity", "methods_and_checks": ["DFT, for one domain at 0 K, from structures that the learned potential PET-MAD proposed. Each functional has its own relaxations. Against measurements, the static permittivity of stress-free cells in r²SCAN+rVV10 had errors of −31 to +145% (8 values) in HfO2 and its alloys and −11 to +27% (6 values) in ZrO2 and its alloys."], "members": [{"member": "Al", "r²SCAN+rVV10": 16.9, "r²SCAN": 17.3, "PBEsol": 17.9, "LDA": 17.1, "HSE06": 16.7}, {"member": "Sc", "r²SCAN+rVV10": 16.9, "r²SCAN": 17.2, "PBEsol": 17.8, "LDA": 17.0, "HSE06": 16.6}, {"member": "Y", "r²SCAN+rVV10": 16.9, "r²SCAN": 17.3, "PBEsol": 17.8, "LDA": 17.0, "HSE06": 16.6}, {"member": "La", "r²SCAN+rVV10": 18.0, "r²SCAN": 18.4, "PBEsol": 18.9, "LDA": 18.1, "HSE06": 17.7}], "agreement": {"margin": 0.2, "all methods": {"on_each_member's_sign": {"agree": 4, "disagree": 0}, "on_each_pair's_order": {"agree": 3, "disagree": 0, "too_close_to_tell": 3}}, "r²SCAN against r²SCAN+rVV10": {"on_each_member's_sign": {"agree": 4, "disagree": 0}, "on_each_pair's_order": {"agree": 3, "disagree": 0, "too_close_to_tell": 3}, "mean_difference": 0.375, "mean_absolute_difference_as_percent_of_the_mean_size": 2.2, "mean_absolute_difference_in_changes_between_members_as_percent_of_their_mean_size": 9.1}, "PBEsol against r²SCAN+rVV10": {"on_each_member's_sign": {"agree": 4, "disagree": 0}, "on_each_pair's_order": {"agree": 3, "disagree": 0, "too_close_to_tell": 3}, "mean_difference": 0.925, "mean_absolute_difference_as_percent_of_the_mean_size": 5.4, "mean_absolute_difference_in_changes_between_members_as_percent_of_their_mean_size": 9.1}, "LDA against r²SCAN+rVV10": {"on_each_member's_sign": {"agree": 4, "disagree": 0}, "on_each_pair's_order": {"agree": 3, "disagree": 0, "too_close_to_tell": 3}, "mean_difference": 0.125, "mean_absolute_difference_as_percent_of_the_mean_size": 0.7, "mean_absolute_difference_in_changes_between_members_as_percent_of_their_mean_size": 9.1}, "HSE06 against r²SCAN+rVV10": {"on_each_member's_sign": {"agree": 4, "disagree": 0}, "on_each_pair's_order": {"agree": 3, "disagree": 0, "too_close_to_tell": 3}, "mean_difference": -0.275, "mean_absolute_difference_as_percent_of_the_mean_size": 1.6, "mean_absolute_difference_in_changes_between_members_as_percent_of_their_mean_size": 9.1}}}]}